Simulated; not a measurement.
{"formula": "Ca2Pd5Bi3", "space_group": "Cmc2_1", "property": "orbital make-up of the electronic states", "method": {"name": "r²SCAN, with Löwdin's projections of the states", "program": "our DFT code", "known_error": "In our tests on 61 crystals, our DFT code and VASP agreed within 0.05 eV on a centre and 1 point on a share nine times in ten, but another choice of orbitals often changes a share by 10 to 60% of itself, and typically moves a centre by 0.1 eV, or by 0.3 for an early metal's d and 0.7 for a metal's p."}, "notes": ["Our DFT code projects the states on free atoms' orbitals, made orthogonal by Löwdin's method, and our own script averages over energy, so counts and shares are approximate.", "A shell's centre is the mean energy of the middle 80% of its filled states, over all its element's atoms, and its marks are the means around their 10% and 90% points. Its count includes its share of the bonds, so a formally empty shell has one too.", "Energies are from the Fermi level, and states are counted down to −12 eV, or −17 for Bi 6s and Bi 6p. A shell may have gaps between its marks, so its centre is a mean and needn't be a level. Weight in a distant band can pull a mark far out, and the centre too.", "Densities of states are of both spins, and are converged to about 5%, except beside narrow peaks and in dips. Those at the Fermi level are averaged over about 0.1 eV, so beside a steep edge they take in its tail.", "The rest of the states lies in shells that aren't named, such as most elements' outer s, or in no orbital, as between the atoms. Most metals' empty p shells aren't projected on, so their neighbours' counts and shares take in part of that weight.", "The empty d shell of Ca is projected on for the shares, and not for the counts.", "The d shell of Ca is wide enough to take in part of the neighbours' states, so its weight at the Fermi level can be too high.", "These states are calculated without spin–orbit coupling, which would split Bi 6p."], "structure": {"cell": {"a": 4.375, "b": 25.947, "c": 7.616}, "sites": [["Ca", "4a", 0, 0.0189, 0], ["Ca", "4a", 0, 0.3174, 0.0466], ["Pd", "4a", 0, 0.1248, 0.1886], ["Pd", "4a", 0, 0.2025, 0.8811], ["Pd", "4a", 0, 0.2318, 0.3087], ["Pd", "4a", 0, 0.3845, 0.4441], ["Pd", "4a", 0, 0.4628, 0.1861], ["Bi", "4a", 0, 0.1063, 0.71], ["Bi", "4a", 0, 0.2921, 0.6096], ["Bi", "4a", 0, 0.434, 0.8044]], "relaxed_in": "r²SCAN", "starting_structure": "a calculated one from the Alexandria database"}, "values": {"filled_shells": {"Pd 4d": {"electrons_per_atom": 9.5, "centre_eV": -2.75, "lower_mark_eV": -4.2, "upper_mark_eV": -1.4}, "Bi 6s": {"electrons_per_atom": 1.8, "centre_eV": -11.23, "lower_mark_eV": -12.0, "upper_mark_eV": -5.8}, "Bi 6p": {"electrons_per_atom": 3.6, "centre_eV": -3.07, "lower_mark_eV": -5.2, "upper_mark_eV": -0.5}}, "states_at_the_fermi_level_per_eV_per_atom": 0.37, "mean_states_per_eV_per_atom_in_ranges_from_the_fermi_level": {"−1.5 to 0 eV": 0.64, "−0.3 to 0 eV": 0.51, "0 to 0.3 eV": 0.35, "0 to 1.5 eV": 0.32}, "shares_at_the_fermi_level_percent": {"Bi 6p": 42, "Pd 4d": 33, "Ca 3d": 10, "Bi 6s": 3, "the rest": 12}, "states_at_the_fermi_level_per_eV_per_atom_of_its_element": {"Ca 3d": 0.19, "Pd 4d": 0.24, "Bi 6s": 0.036, "Bi 6p": 0.52}}, "ground_state": {"method": "r²SCAN", "program": "our DFT code", "energy_above_hull_meV_per_atom": 34, "magnetic_order": "none"}, "notes_on_the_results": {"notes": ["Within 1.5 eV of the Fermi level the density of states, per eV and atom and averaged over about 0.1 eV, is highest (0.93) at the lower end of that range. Within 1.5 eV of the Fermi level it is lowest (0.14) at +1.30 eV."]}, "run_times": {"this_property": ["Our DFT code, r²SCAN single point with density of states, 2 runs (20 atoms, 320 k-points, 2,025-point k-mesh for the density of states): 12 min each on 16 vCPUs (Intel Xeon).", "Of these, the runs added for the analysis of the shells (methods run: r²SCAN) used 3.2 vCPU-hours.", "Of these, the runs added for the analysis of the Fermi level (methods run: r²SCAN) used 3.3 vCPU-hours.", "A calculation may also rest on runs that weren't added for it."]}}